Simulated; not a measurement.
{"formula": "Y4Ga2S", "space_group": "C2/m", "property": "magnetic ground state among collinear orders", "method": {"name": "r²SCAN", "program": "dft", "known_error": "On metals with no moment on V to Ni or in an f shell in our tests, it told rightly whether a magnet has a net moment or is an antiferromagnet in 4 of 7, gave moments to 7 of 18 that have no magnetic order, and made weak magnets' moments several times too large. Its competing phases and elements may have used any of our builds. Put on one zero, their energies agreed within 0.13 meV per atom in nine of ten, but about one magnetic run in fifty ended in another state."}, "notes": ["The moments are spins alone, and a site's is that within a sphere whose radius is about 0.4 of its atom's shortest bond.", "A label such as Y1 counts that element's sites, in the structure's order."], "caution": "Some of these results are doubtful; see the notes after them.", "values": {"magnetic_order": "antiferromagnetic", "kind_of_order_is_decided_in_this_method": true, "net_moment_μB_per_formula_unit": 0.0, "site_moments_μB": {"Y1": [0.11, -0.11], "Y2": [0.05, -0.05]}, "list_of_orders": [{"order": "the ground state's order", "energy_meV_per_magnetic_atom": -14.2}, {"order": "parallel spins", "energy_meV_per_magnetic_atom": 0}, {"order": "no moments", "energy_meV_per_magnetic_atom": 25}]}, "structure": {"cell": {"a": 12.041, "b": 4.121, "c": 8.477, "beta": 124.82}, "sites": [["Y", "4i", 0.0857, 0, 0.376], ["Y", "4i", 0.324, 0, 0.9103], ["Ga", "4i", 0.3803, 0, 0.3343], ["S", "2a", 0, 0, 0]], "relaxed_in": "r²SCAN", "starting_structure": "a calculated one from the Alexandria database"}, "ground_state": {"method": "r²SCAN", "program": "dft", "energy_above_hull_meV_per_atom": 35}, "notes_on_the_results": {"notes": ["By their coarse meshes of k-points, the list's energies can be several meV off.", "Spins are parallel out to 4.12 Å, and opposed in all of the Y1–Y1 pairs at 5.47 Å and in none at 5.53 Å. The spins form (001) layers 1.7 to 5.2 Å apart, two up and two down. The pairs that S bridges at over 140° are Y–S–Y at 5.47 Å (180°), all opposed. Only some starts reach its moments, and DFT often gives such a metal moments that the real one lacks, so this one's may not be real.", "This is the lowest state found from seven collinear starts. The list's distances and energies, per magnetic atom, are from rougher runs with fewer k-points, on the structure relaxed from parallel spins. With the two compared states relaxed and with the full k-points, this state lies 14.3 meV per magnetic atom below parallel spins. Most of the moment lies outside the spheres of the atoms that count as magnetic, so these energies aren't couplings between those atoms' spins. The atoms that count as magnetic here are half of the Y."]}}